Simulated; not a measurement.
{"formula": "Ba3GeO", "space_group": "Imma", "property": "Raman spectrum", "method": {"name": "harmonic modes at Γ, from force constants by displacements in r²SCAN+rVV10, and Raman tensors by perturbation theory in r²SCAN, with Placzek's formula for a powder's areas at 532 nm and 300 K, off resonance", "program": "The DFT code, with our own scripts for the modes, their symmetries and their areas", "known_error": "In our tests on 40 insulators, half of 110 measured Raman lines were met within 1.4%, and nine in ten within 7%."}, "notes": ["Strongest means of largest area. Widths aren't calculated, and a narrow line may stand taller.", "Wavevectors q are in the reciprocal axes of the conventional cell. After ≡ comes the shortest equivalent one."], "caution": "Some of these results are doubtful; see the notes after them.", "structure": {"cell": {"a": 7.532, "b": 10.717, "c": 7.544}, "sites": [["Ba", "4e", 0, 0.25, 0.0784], ["Ba", "8g", 0.25, 0.5405, 0.25], ["Ge", "4e", 0, 0.25, 0.5109], ["O", "4a", 0, 0, 0]], "relaxed_in": "r²SCAN+rVV10", "starting_structure": "a calculated one from the Alexandria database"}, "values": {"lines_allowed_by_symmetry": 12, "strongest_line_cm-1": null, "strongest_line_percent_of_area": null, "strongest_line_efficiency_1e-9_per_cm_per_sr": null, "total_efficiency_1e-9_per_cm_per_sr": null, "lines": [{"frequency_cm-1": 13, "symmetry": "B1g", "area_percent_of_strongest": null, "kinetic_energy_and_motion": "Ba 100%"}, {"frequency_cm-1": 26, "symmetry": "B2g", "area_percent_of_strongest": null, "kinetic_energy_and_motion": "Ba 97%"}, {"frequency_cm-1": 57, "symmetry": "Ag", "area_percent_of_strongest": null, "kinetic_energy_and_motion": "Ba 97%"}, {"frequency_cm-1": 68, "symmetry": "B3g", "area_percent_of_strongest": null, "kinetic_energy_and_motion": "Ba 100%"}, {"frequency_cm-1": 70, "symmetry": "B1g", "area_percent_of_strongest": null, "kinetic_energy_and_motion": "Ba 100%"}, {"frequency_cm-1": 88, "symmetry": "B2g", "area_percent_of_strongest": null, "kinetic_energy_and_motion": "Ge 92%"}, {"frequency_cm-1": 88, "symmetry": "B3g", "area_percent_of_strongest": null, "kinetic_energy_and_motion": "Ge 78%, Ba 22%"}, {"frequency_cm-1": 96, "symmetry": "Ag", "area_percent_of_strongest": null, "kinetic_energy_and_motion": "Ba 56%, Ge 44%"}, {"frequency_cm-1": 102, "symmetry": "B2g", "area_percent_of_strongest": null, "kinetic_energy_and_motion": "Ba 95%"}, {"frequency_cm-1": 104, "symmetry": "B3g", "area_percent_of_strongest": null, "kinetic_energy_and_motion": "Ba 78%, Ge 22%"}, {"frequency_cm-1": 130, "symmetry": "Ag", "area_percent_of_strongest": null, "kinetic_energy_and_motion": "Ge 54%, Ba 46%"}, {"frequency_cm-1": 161, "symmetry": "B3g", "area_percent_of_strongest": null, "kinetic_energy_and_motion": "Ba 100%"}], "optical_modes_by_where_symmetry_allows_them": {"Raman": "3Ag + 2B1g + 3B2g + 4B3g", "infrared": "5B1u + 4B2u + 4B3u", "neither Raman nor infrared": "2Au"}, "mean_electronic_permittivity": null}, "ground_state": {"method": "r²SCAN+rVV10", "program": "dft", "energy_above_hull_meV_per_atom": 0, "magnetic_order": "none"}, "notes_on_the_results": {"notes": ["In r²SCAN+rVV10 the crystal has almost no gap, so any laser would be in resonance.", "In r²SCAN+rVV10 the least direct gap is only 0.19 eV, under our limit of 0.7 eV, below which a response of third order depends strongly on the gap, and may not be converged. So the lines' areas, the permittivity and any longitudinal frequency are unsettled, and nothing that rests on them counts as a value.", "Its lines under 50 cm⁻¹ aren't counted among the strongest, in the shares or in the efficiencies. They lie close to the laser's own line, and their areas go nearly as the inverse square of an unsure frequency. As calculated, and in percent of the strongest line above 50 cm⁻¹, those areas are 3 at 13 and 18 at 26 cm⁻¹.", "By the unsettled areas, the line of largest area above 50 cm⁻¹, at 57 cm⁻¹ and of symmetry Ag, has an efficiency of 676454 × 10⁻⁹ per cm and steradian, and 89% of the area of all the lines above 50 cm⁻¹. Together, they have 758196 × 10⁻⁹ per cm and steradian.", "In the vibration at 57 cm⁻¹, with the largest move of an atom taken as 0.1 Å, the first-order changes of length include +0.01 to +0.02 Å for Ba–O (2.70 to 2.74 Å long, and changing most at 2.74) and −0.07 to +0.02 Å for Ba–Ge (3.26 to 3.83 Å long, and changing most at 3.26).", "For the three strongest lines above 50 cm⁻¹ by the unsettled areas, the sites with at least 15% of the kinetic energy are: Ba1 (49%) and Ba2 (48%) in the Ag line at 57 cm⁻¹; Ge (44%), Ba2 (36%) and Ba1 (20%) in the Ag line at 96 cm⁻¹; Ba2 (56%) and Ba1 (39%) in the B2g line at 102 cm⁻¹. An element's sites are numbered in the structure's order.", "With a least direct gap of only 0.19 eV in r²SCAN+rVV10, the Raman strengths are rough, and in our test a gap of 1.2 eV gave ZnO the wrong strongest line. They grow fast as a gap narrows, so any error in the gap shows in them, and a laser of 2.33 eV that is near the real gap, or above it, gives other strengths, by resonance.", "The lowest frequency is too near zero to tell whether the crystal would distort, since for such a vibration a real one under 20 cm⁻¹ can't be told from an imaginary one.", "Its harmonic spectrum, by frozen waves, has a mode of 23i cm⁻¹ at the zone-boundary point q = (0, 0, 1) ≡ (0, 1, 0), so the crystal may distort at 0 K, and all of this is for the undistorted structure.", "The remaining notes are on the crystal's structure and ground state.", "In r²SCAN+rVV10, a gap as narrow as this crystal's is often half the real one, or less."]}, "run_times": {"this_property": ["r²SCAN+rVV10 finite-difference Γ-point phonons with their ground state, 2 runs (10 atoms): 2.4 min (5×5×5 k-mesh) and 9.2 min (8×8×8 k-mesh) on 16 vCPUs (Intel Xeon).", "r²SCAN DFPT Raman tensors and χ⁽²⁾ with their ground state (10 atoms, 3×3×3 k-mesh, 10×10×10 k-mesh for the density and further k-points of its own for the field's response): 30 min on 16 vCPUs (Intel Xeon).", "Together these used 11 vCPU-hours."]}}